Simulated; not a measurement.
{"formula": "Tl3HgSe2", "space_group": "C2/m", "property": "orbital make-up of the electronic states", "method": {"name": "r²SCAN+rVV10, with Löwdin's projections of the states", "program": "our DFT code", "known_error": "In our tests on 61 crystals, our DFT code and VASP agreed within 0.05 eV on a centre and 1 point on a share nine times in ten, but another choice of orbitals often changes a share by 10 to 60% of itself, and typically moves a centre by 0.1 eV, or by 0.3 for an early metal's d and 0.7 for a metal's p."}, "notes": ["Our DFT code projects the states on free atoms' orbitals, made orthogonal by Löwdin's method, and our own script averages over energy, so counts and shares are approximate.", "A shell's centre is the mean energy of the middle 80% of its filled states, over all its element's atoms, and its marks are the means around their 10% and 90% points. Its count includes its share of the bonds, so a formally empty shell has one too.", "Energies are from the Fermi level, and states are counted down to −17 eV. A shell may have gaps between its marks, so its centre is a mean and needn't be a level. Weight in a distant band can pull a mark far out, and the centre too.", "Densities of states are of both spins, and are converged to about 5%, except beside narrow peaks and in dips. Those at the Fermi level are averaged over about 0.1 eV, so beside a steep edge they take in its tail.", "The rest of the states lies in shells that aren't named, such as most elements' outer s, or in no orbital, as between the atoms. Most metals' empty p shells aren't projected on, so their neighbours' counts and shares take in part of that weight.", "These states are calculated without spin–orbit coupling, which would split Hg 5d, Se 4p and Tl 6p."], "structure": {"cell": {"a": 13.128, "b": 4.238, "c": 13.18, "beta": 110.83}, "sites": [["Tl", "4i", 0.1282, 0, 0.2285], ["Tl", "4i", 0.1371, 0, 0.5532], ["Tl", "4i", 0.3652, 0, 0.9676], ["Hg", "4i", 0.382, 0, 0.2837], ["Se", "4i", 0.1218, 0, 0.8698], ["Se", "4i", 0.377, 0, 0.6179]], "relaxed_in": "r²SCAN+rVV10", "starting_structure": "a calculated one from the Alexandria database"}, "values": {"filled_shells": {"Tl 6s": {"electrons_per_atom": 1.7, "centre_eV": -5.41, "lower_mark_eV": -7.6, "upper_mark_eV": -1.3}, "Tl 6p": {"electrons_per_atom": 1.3, "centre_eV": null, "lower_mark_eV": null, "upper_mark_eV": -1.0}, "Hg 5d": {"electrons_per_atom": 9.9, "centre_eV": -6.82, "lower_mark_eV": -7.3, "upper_mark_eV": -6.2}, "Se 4p": {"electrons_per_atom": 4.6, "centre_eV": -2.62, "lower_mark_eV": -6.1, "upper_mark_eV": -1.0}}, "states_at_the_fermi_level_per_eV_per_atom": 0.28, "mean_states_per_eV_per_atom_in_ranges_from_the_fermi_level": {"−1.5 to 0 eV": 0.4, "−0.3 to 0 eV": 0.24, "0 to 0.3 eV": 0.25, "0 to 1.5 eV": 0.18}, "shares_at_the_fermi_level_percent": {"Se 4p": 39, "Tl 6p": 23, "Tl 6s": 17, "Hg 5d": 1, "the rest": 21}, "states_at_the_fermi_level_per_eV_per_atom_of_its_element": {"Tl 6s": 0.096, "Tl 6p": 0.13, "Hg 5d": 0.009, "Se 4p": 0.32}}, "ground_state": {"method": "r²SCAN+rVV10", "program": "our DFT code", "energy_above_hull_meV_per_atom": 48, "magnetic_order": "none"}, "notes_on_the_results": {"notes": ["Part of Tl 6p lies far down, among the s bands, which pull its lower mark down to −12.0 eV, and can pull its centre too, which comes out at −4.08 eV, so neither is given as a value.", "Within 1.5 eV of the Fermi level the density of states, per eV and atom and averaged over about 0.1 eV, is highest (0.78) at the lower end of that range. Within 1.5 eV of the Fermi level it is lowest (0.11) at +0.70 eV."]}, "run_times": {"this_property": ["Our DFT code, r²SCAN+rVV10 single point with density of states (12 atoms, 9×9×9 k-mesh, 17×17×17 k-mesh for the density of states): 4.2 min on 16 vCPUs (Intel Xeon)."]}}